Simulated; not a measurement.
{"film": "amorphous In–Ga–Zn oxide (In:Ga:Zn = 1:2:1)", "defect": "one added H", "series": "Added H atoms in amorphous In–Ga–Zn oxide (In:Ga:Zn = 1:2:1), from site to site", "method": "Plane-wave PAW DFT in our DFT code, at the one k-point (¼, ¼, ¼) and at the film's own fixed lattice. r²SCAN found the structures, with the middle of a smooth cutoff at 330 eV in the searches and then at 540 eV. HSE06, DD-PBE0 and HISS are single points at those structures, at 510 eV. DD-PBE0 has 1/ε∞ = 0.287 of exact exchange, by the film's calculated ε∞, and HISS is a double range-separated hybrid. An even number of electrons was relaxed without spin, and then tested for a lower magnetic state in r²SCAN, but in the hybrids only at saddles with a narrow gap. \"HSE06, relaxed\" is no single point, but has each structure converged again in HSE06. At each charge DFT relaxed starting structures about the site, and for a full shell that stayed there a learned potential proposed more. The lowest form at the site was taken, which needn't be the lowest in the cell. Where hops were searched, it then settled, step by step, into any lower minimum that it reaches with its electrons kept, either over less than 0.2 eV or, if that minimum is no hop away, by a way no higher than its lowest hop. Values are for the settled form unless they say otherwise. H was searched throughout one sphere, of radius 3.5 Å about an O, so its forms lie at different places. At +1 it's a hydroxyl. At −1 it was searched as H⁻ on metal, and separately as a hydroxyl beside two electrons that metals trap within 4.2 Å of the H, and a level takes the lower of those in each method unless it says otherwise. That second search mostly began by drawing two metals together as the O between them made way. It had no learned potential, hops or settling, so how fast its form arises is unknown, and charge 0 wasn't started from it. A formation energy has the Fermi level at the conduction edge, counts O from ½O₂ and H from ½H₂ at rest, and has Kumagai and Oba's correction for a charge's images. A level (q/q′) is the Fermi level at which those charges tie. Levels are counted from the same method's conduction edge in the perfect cell, with its atoms at rest, so a negative one is in the gap and a positive one in the band. That edge is at Γ, from a 2×2×2 mesh. Electrons that spread over more than a quarter of the atoms are the band's, and give no value. Atoms' shares and charges, lengths and harmonic wavenumbers are r²SCAN's. A free energy adds the ideal gas and three modes for each atom that comes or goes, and no other change in the film's vibrations or edges. To see whether the glass itself had relaxed, each full shell's form was undone, with any missing O put back in the best of up to 25 holes. A form one hop away wasn't, and may include such a gain. It's the end of one of the lowest few hops, and others may end lower. In, Ga and Zn count as bonded to O within 2.65, 2.35 and 2.5 Å, and to H within 2.45, 2.2 and 2.25. A bond to O is broken or made if it passes that by 0.15 Å on both sides. Coordinates are in Å from the O, the vacant site, the H or the middle of two H.", "film's_making": "The film is modelled by 8 cubic, periodic and stoichiometric cells of 171 atoms, with no surface and no hydrogen of their own. A learned potential cooled each from a melt, at 10 K/ps from 1,900 to 700 K, at no pressure. r²SCAN relaxed the cells to zero pressure, though a cube keeps a shear stress of about 1 GPa, and aged them: it put a vacancy (neutral, and +2) or a proton at each O, or a hydride beside each metal atom, relaxed, undid that and relaxed again, and kept any form that was over 0.04 eV lower with no O–O or metal–metal bond. A wider search can still find lower ones. A sputtered or ALD film isn't made so, and its structure may differ.", "known_errors": "At 34 sites r²SCAN's search was repeated with twice the effort and another seed. Of their 60 forms, 49 kept their energy within 0.05 eV. Seven came out lower, by up to 0.4 eV (about 30% of r²SCAN's gap), and four higher, by up to 0.75. Forms in five compositions were relaxed again in cells eight times as large, in r²SCAN at the lower cutoff and with no new search. Some bare vacancies then gave their electrons to the band, and fell by 0.4 to 1.5 eV (30% of r²SCAN's gap or more), so the small cell can hold forms that a film wouldn't. They were all three neutral ones whose filled level lay within 0.3 eV of the conduction edge, three of 13 from there to 0.7, and seven of nine at +1 within 0.6, but none of 13 deeper forms. With electrons kept at the defect, 39 levels moved by 0.05 eV (root mean square; 4% of that gap), and 81 formation energies by 0.06, but 20 others, in which more than five atoms move over 0.5 Å, by 0.18 (15%). At the same structures, 16 r²SCAN levels differed in VASP by 0.04 eV, and 40 formation energies by 0.07 (root mean squares; 3 and 5% of the gap). From each method's conduction edge, 29 levels lay on average 0.57 eV higher in r²SCAN than in the RPA with G₀W₀'s edge, and 0.40 higher in HSE06 (19 and 14% of G₀W₀'s gap). DD-PBE0's and HISS's differed from the RPA's by 2 and 5% of it (root mean squares), though their gaps are 17% wider. Those tests were made before the hydroxyl was searched at −1. With about twice the starts its energy stayed within 0.05 eV at 17 of 24 sites, fell at six, by up to 0.3 eV (about 25% of r²SCAN's gap), and rose at one, by 0.4. A site then also starts from the whole cell's other minima, which lowered about one in eight, by a median of 0.3 eV and up to 1.2. Others may be missed by as much. In cells eight times as large, 20 forms with two electrons trapped beside one H were relaxed again too. Five of the nine whose filled level lay over r²SCAN's conduction edge or within 0.3 eV of it gave them to the band, but none of 11 deeper ones. With their electrons kept, their levels moved by 0.05 eV (root mean square; 3% of r²SCAN's gap). With the hydroxyl, 13 r²SCAN levels differed in VASP by 0.02 eV (2% of the gap), and 11 lay on average 0.57 eV over the RPA's, HSE06's 0.36 over, DD-PBE0's 0.04 under and HISS's 0.06 over (19, 12, 1 and 2% of G₀W₀'s gap). The correction for images puts its whole charge at the H, which by a model of two point charges lowers its level by about 0.02 eV.", "lab_check": "We found no measured thermodynamic level or formation energy of this defect in an amorphous film, so those and their trends with composition are unchecked. r²SCAN and HSE06 make H a shallow donor in crystalline ZnO, In₂O₃ and β-Ga₂O₃, as H or muonium is observed to be, while DD-PBE0 and HISS put its (+1/−1) level 0.3 eV under β-Ga₂O₃'s conduction edge. In dense amorphous InGaZnO₄ each method makes the lowest H⁺ stabler than the lowest H⁻ up to the conduction edge, in all eight cells, and in HSE06 no neutral atom was stable at any of 58 sites, as measured carriers and muons imply. A hydroxyl beside two trapped electrons, which was searched after that check, is stabler than the cell's lowest H⁺ at the edge in one of them in DD-PBE0 and HISS, and in none in r²SCAN or HSE06. With no bar set, H⁻'s filled level there (at the 50 or so sites where it stood out from the valence band) was on average 27% shallower in HSE06 than a measured state that grows with H but may be OH's, and 3 to 6% deeper in HISS and DD-PBE0. Five of hydrogen's harmonic wavenumbers in crystalline ZnO and In₂O₃ were 5.3% from measured ones in r²SCAN (root mean square, with the stretches' anharmonicity taken out), which just misses our bar of 5%. HSE06's gap of amorphous InGaZnO₄ is 21% under measured ones, and DD-PBE0's and HISS's are 8 to 9% over.", "cell": {"atoms": "In18 Ga36 Zn18 O99", "side_Å": 13.03, "film's_density_g/cm³": 5.66}, "site": "cell 5, site 163, an O that was chosen at random, apart from its cell's others, but its defect then led to a lower form of the cell, in which it needn't be a typical one", "cell's_gap_eV": {"r²SCAN": 1.67, "HSE06": 2.82, "DD-PBE0": 3.89, "HISS": 3.73, "HSE06, relaxed": 2.89}, "calculated_static_permittivity_in_the_correction": 12.2, "charges": [{"charge": "+1", "starting_structures": "55, of which 11 went to another place or bonding", "hydrogen_is": "a hydroxyl", "hydrogen": [{"nearest_O_Å": 0.97, "next_O_Å": 2.19, "between_those_O_Å": 3.09, "nearest_O's_metals": "Ga at 1.93 Å (5 O), Ga at 1.94 Å (4 O)", "Bader_charge_e": 0.61}], "from_the_chosen_site_Å": 3.38, "film's_change": {"furthest_move": "Zn by 1.24 Å", "move_over_0.5_Å": "3 Zn and 3 O", "bonds_broken": "4 Zn–O", "bonds_made": "3 Zn–O"}, "atoms_within_3.5_Å_xyz": "H 0.00 0.00 0.00; O -0.04 0.61 -0.75; O 0.38 -0.51 2.09; Ga -0.77 -0.11 -2.39; Ga 1.33 1.97 -0.85; Zn 1.73 -1.81 1.47; In 0.72 1.52 2.48; O 1.91 2.22 0.88; O 0.52 -1.45 -2.68; O 2.89 -1.62 -0.11; O -2.26 -1.21 -2.14; O -1.34 2.14 2.37", "H's_wavenumbers_cm⁻¹": [3657, 1032, 492], "formation_energy_eV": {"r²SCAN": -0.65, "HSE06": -0.41, "DD-PBE0": 0.05, "HISS": 0.04, "HSE06, relaxed": -0.38}, "of_which_the_images'_correction_in_r²SCAN_eV": 0.11}, {"charge": "0", "searched_without": "any start from the hydroxyl beside trapped electrons, which with one electron may be a form too, and the lowest", "starting_structures": "2, of which 1 gave electrons to the conduction band", "hydrogen_is": "H on metal", "hydrogen": [{"nearest_O_Å": 2.42, "its_metals": "Zn at 1.78 Å (4 O)", "Bader_charge_e": -0.07}], "from_the_chosen_site_Å": 2.27, "film's_change": {"furthest_move": "Zn by 0.94 Å", "move_over_0.5_Å": "2 Zn and 1 O", "bonds_broken": "2 Zn–O", "bonds_made": "2 Zn–O"}, "formation_energy_eV": {"r²SCAN": 2.13, "HSE06": 2.39, "DD-PBE0": 2.43, "HISS": 2.51, "HSE06, relaxed": 2.36}}, {"charge": "−1", "searched_as": "H⁻ on metal", "starting_structures": "45, of which 6 went to another place or bonding and 3 gave electrons to the conduction band", "hydrogen_is": "H on metal", "hydrogen": [{"nearest_O_Å": 2.406, "its_metals": "Zn at 1.64 Å (3 O), Ga at 1.86 Å (4 O)", "Bader_charge_e": -0.47}], "from_the_chosen_site_Å": 1.79, "film's_change": {"furthest_move": "Zn by 0.91 Å", "move_over_0.5_Å": "2 Zn and 1 O", "bonds_broken": "2 Zn–O", "bonds_made": "2 Zn–O"}, "atoms_within_3.5_Å_xyz": "H 0.00 0.00 0.00; Zn 1.27 1.02 0.21; Ga -0.09 -1.81 0.38; O -0.71 -1.71 -1.53; O 1.77 -1.78 0.39; O -1.24 -1.25 1.87; O 0.89 1.71 1.98; O 0.62 2.56 -0.97; Ga -2.33 -0.77 -1.69; Ga -2.65 -0.13 1.54; O -1.84 0.86 -2.33; Ga -0.35 1.97 -2.44; Ga 0.33 -1.11 -2.99; O -3.22 -0.31 -0.19; O 3.15 0.64 -0.48; O 0.92 0.68 -3.05", "H's_wavenumbers_cm⁻¹": [1554, 911, 696], "highest_filled_Kohn–Sham_level_with_over_8%_on_H,_where_near_or_over_the_valence_edge_eV": {"r²SCAN": -1.41, "HSE06": -2.36, "DD-PBE0": -3.39, "HISS": -3.16, "HSE06, relaxed": -2.39}, "formation_energy_eV": {"r²SCAN": 0.89, "HSE06": 0.75, "DD-PBE0": 0.31, "HISS": 0.46, "HSE06, relaxed": 0.72}, "of_which_the_images'_correction_in_r²SCAN_eV": 0.1, "to_add_for_a_free_energy_eV": {"for its H, against 0.05 bar of H₂": {"100 °C": 0.31}}}, {"charge": "−1", "searched_as": "a hydroxyl beside two trapped electrons", "starting_structures": "90, of which 19 gave electrons to the conduction band, 13 went to another place or bonding and 3 trapped their charge elsewhere in the film", "hydrogen_is": "a hydroxyl", "hydrogen": [{"nearest_O_Å": 0.979, "next_O_Å": 1.91, "between_those_O_Å": 2.84, "nearest_O's_metals": "Zn at 1.95 Å (4 O), Zn at 1.95 Å (4 O), In at 2.64 Å (4 O)", "Bader_charge_e": 0.6}], "trapped_electrons": {"of_the_highest_filled_level": "In with 4 O has 22% (and gains 0.72 e), Zn with 3 O has 21% (and gains 0.43 e)", "closest_of_those_metals": "In–Zn at 2.53 Å, against 3.57 in the perfect film"}, "from_the_chosen_site_Å": 2.65, "film's_change": {"furthest_move": "O by 1.47 Å", "move_over_0.5_Å": "4 O, 2 Zn and 1 In", "bonds_broken": "1 In–O, 1 Ga–O and 4 Zn–O", "bonds_made": "2 Zn–O"}, "atoms_within_3.5_Å_xyz": "H 0.00 0.00 0.00; O 0.92 0.28 -0.20; O -1.70 0.03 0.86; Zn 1.62 -1.36 -0.98; Zn 1.34 1.52 1.24; O 0.27 -2.41 -0.06; Ga -1.78 1.85 0.62; O -0.19 2.67 0.92; Zn -0.98 -0.51 2.61; O 0.76 -1.26 2.44; Ga -1.20 -2.64 -1.13; O -1.78 -1.30 -2.26; O -2.09 2.30 -1.25; O 0.49 1.67 -2.93; In 2.20 2.04 -1.68; Ga 0.83 -2.93 1.62; O 1.44 -1.23 -2.93", "H's_wavenumbers_cm⁻¹": [3462, 1133, 711], "trapped_electrons'_Kohn–Sham_level_eV": {"r²SCAN": -0.74, "HSE06": -1.43, "DD-PBE0": -2.39, "HISS": -2.0, "HSE06, relaxed": -1.49}, "formation_energy_eV": {"r²SCAN": 0.68, "HSE06": 0.37, "DD-PBE0": -0.07, "HISS": 0.04, "HSE06, relaxed": 0.34}, "of_which_the_images'_correction_in_r²SCAN_eV": 0.12, "relaxed_at_+1,_in_r²SCAN_at_the_lower_cutoff": {"over_the_form_given_at_+1_eV": 0.79, "film's_furthest_atom_from_its_first_place_Å": 1.26}}], "level_(+1/−1)_from_the_conduction_edge_eV": {"r²SCAN": 0.66, "HSE06": 0.39, "DD-PBE0": -0.06, "HISS": 0.0, "HSE06, relaxed": 0.36}, "that_level_with_each_form_at_−1_eV": {"searched as H⁻ on metal": {"r²SCAN": 0.77, "HSE06": 0.58, "DD-PBE0": 0.13, "HISS": 0.21, "HSE06, relaxed": 0.55}, "searched as a hydroxyl beside two trapped electrons": {"r²SCAN": 0.66, "HSE06": 0.39, "DD-PBE0": -0.06, "HISS": 0.0, "HSE06, relaxed": 0.36}}, "stable_charge_at_the_conduction_edge,_before_any_hop": {"r²SCAN": "+1", "HSE06": "+1", "DD-PBE0": "−1", "HISS": "+1", "HSE06, relaxed": "+1"}, "those_methods_agree_on_it": false, "notes": ["Adding this defect and undoing it lowered the cell by 0.05 eV in r²SCAN, so the search began again from the lower cell, in which the chosen O may have moved, and all values are counted from that."], "note_on_the_runs": "A run of rough relaxations has up to four, with the time of all and the steps of the longest.", "run_times": ["rough r²SCAN relaxations of a search, in our DFT code, 60 runs (171 to 172 atoms): 49 to 759 s each on 8 vCPUs (AMD EPYC, Intel Xeon).", "relaxations with a learned potential, and not DFT, 4 runs (172 atoms): 5 to 10 s each on one shared H100.", "r²SCAN relaxation and single point, in our DFT code, 9 runs (171 to 172 atoms): 194 to 363 s each on 8 vCPUs (AMD EPYC, Intel Xeon).", "rough r²SCAN relaxations of a search, in our DFT code, 28 runs (171 to 172 atoms): 68 to 2,260 s each on 4 vCPUs (AMD EPYC, Intel Xeon).", "single points in HSE06, DD-PBE0, HISS, with the search for lower states, in our DFT code (172 atoms): 2,530 s on 16 vCPUs (Intel Xeon).", "HSE06 relaxation and single point, in our DFT code (172 atoms): 436 s on 16 vCPUs (AMD EPYC).", "r²SCAN force constants by finite differences, in our DFT code, 3 runs (172 atoms): 276 to 1,508 s each on 8 vCPUs (AMD EPYC, Intel Xeon).", "single points in HSE06, DD-PBE0, HISS, with the search for lower states, in our DFT code, 3 runs (171 to 172 atoms): 48 to 88 s each on one H200.", "HSE06 relaxation and single point, in our DFT code, 3 runs (171 to 172 atoms): 23 to 44 s each on one H200.", "the molecule H₂ in each method, in our DFT code (2 atoms): 43 s on one H200.", "single points in HSE06, DD-PBE0, HISS, with the search for lower states, in our DFT code (172 atoms): 62 s on one H100.", "HSE06 relaxation and single point, in our DFT code (172 atoms): 35 s on one H100.", "single points in r²SCAN, HSE06, DD-PBE0, HISS, with the search for lower states, in our DFT code (171 atoms): 123 s on one H200.", "single points in HSE06, with the search for lower states, in our DFT code (171 atoms): 41 s on one H200."]}